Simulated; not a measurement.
{"formula": "In2Ge2O7", "space_group": "Fd-3m", "property": "point defect", "of": {"defect": "Mg on In's site"}, "method": {"name": "r²SCAN supercell at one k-point, searched from several starting structures in PBEsol, relaxed in VASP, given its energies by single points in our DFT code, corrected for its size, and set against HSE06's band edges", "program": "VASP 6.6.1 for the supercells' structures, with our DFT code for their energies, our DFT code for the band edges and the permittivity, and pydefect 0.10.1 for the correction", "known_error": "Twenty-four acceptors' levels were 0.26 eV from measured ones on average, and mostly too deep, and localised holes were up to 0.8 eV too deep; formation energies were 0.5 eV off for Schottky and Frenkel pairs, nearly all in halides, and a like calculation of neutral oxygen vacancies was 0.8 eV off. All those tests but the oxygen vacancies' had VASP's energies for the supercells, and not our DFT code's. The cells weren't relaxed again in our DFT code, which would usually change the energies only slightly. A capture's relaxation and emission peak are more sensitive to that."}, "notes": ["Charges from +1 to −1 were calculated, in a supercell of 88 atoms whose images lie 9.7 Å apart. There, at one mean-value k-point, away from Γ, VASP relaxed eight defect structures with PBEsol, and then, with r²SCAN, the best at each charge that the defect held. A relaxation stops, often at its first step in the second functional, once it is predicted to gain under 4 meV more in the first or 8 meV in the second, and that gain is counted. One that runs out of steps may have up to 50 meV left. The size correction (after Kumagai and Oba) uses a static permittivity of 19.8.", "The remaining notes are on the crystal's structure and ground state.", "The gap of an oxide of Zn, Cd, In or tetravalent Sn in r²SCAN is often half the real one."], "caution": "Some of these results are doubtful; see the notes after them.", "structure": {"origin_choice": 2, "cell": {"a": 9.738}, "sites": [["In", "16c", 0, 0, 0], ["Ge", "16d", 0.5, 0.5, 0.5], ["O", "8a", 0.125, 0.125, 0.125], ["O", "48f", 0.4214, 0.125, 0.125]], "relaxed_in": "r²SCAN", "starting_structure": "a calculated one from the Materials Project"}, "values": {"host_band_gap_eV": 3.09, "stable_charges": [0, -1], "further_charges_may_be_stable": true, "transition_levels": [{"charges": "0/-1", "above_valence_band_eV": 0.94, "below_conduction_band_eV": 2.15, "kind": "hole localised at the defect"}], "formation_energy_with_fermi_level_at_valence_band_top_eV": {"0": 1.67, "-1": 2.6}, "formation_energy_with_fermi_level_in_mid_gap_eV": 1.06, "growth_for_these_energies": {"favours_the_defect": "most", "chemical_potentials_from_elements_at_0_K_eV": {"Mg": -5.16, "In": -2.98}, "in_equilibrium_with": ["O₂ gas at 1000 K and 1 bar", "solid MgGeO₃ from the Materials Project"]}, "unpaired_electrons": {"0": 1, "-1": 0}, "capture_of_a_carrier": {"charge_before": 0, "captures": "electron", "zero_phonon_line_eV": 2.15, "relaxation_energy_eV": 1.01, "mean_phonon_energy_meV": 60, "huang_rhys_factor": 16.7, "classical_barrier_to_nonradiative_capture_eV": 0.33, "emission_peak_if_radiative_eV": 1.14, "emission_width_at_300_K_eV": 0.64}}, "ground_state": {"method": "r²SCAN", "program": "our DFT code", "energy_above_hull_meV_per_atom": 0, "magnetic_order": "none"}, "notes_on_the_results": {"notes": ["Aligned by the mean electrostatic potential, HSE06's valence-band top lies 0.80 eV below r²SCAN's, and its conduction-band bottom 0.21 eV above r²SCAN's, whose gap is 2.07 eV with the supercell's settings. Unless it is said below, a deep level stays put while those edges move, so its depth changes by that edge's shift.", "The formation energies and levels are from single points in our DFT code with r²SCAN, at the same k-point, on the structures that VASP relaxed: the perfect cell's and the defect's at charges of +1, 0 and −1, and also as the trapped hole distorts it. The elements' energies are our DFT code's too, as the chemical potentials are. The structures, the spins, the orbitals that decide which states count and the relaxation that follows a capture are VASP's. So are r²SCAN's own gap and band edges above, and the energy by which the perfect crystal traps a carrier, which therefore compares only roughly with the energies here.", "At the level (0/−1) the hole is localised on a single O (one with 2 Ge, 1 In and 1 Mg neighbours). Its energy is taken from the orbital that it empties, in the distorted cell with that orbital filled, since r²SCAN would spread it out, and moves with the valence-band top from r²SCAN to HSE06. It isn't known whether the defect can turn positive, since no starting structure put a second hole into the first one's distortion.", "At a charge of −1, it has 8 O at 2.02 to 2.47 Å, where In had 8 O at 2.11 to 2.40 Å. At a charge of 0 the defect has the localised hole. 64% of its orbital is on one O, with 14% in all on two more O nearby. The first O's 2 bonds to Ge, of 1.87 Å, lengthen by 0.04 Å, its bond to In, of 2.34 Å, lengthens by 0.15 Å, and its bond to Mg, of 2.40 Å, lengthens by 0.44 Å. The O moves 0.19 Å relative to those neighbours.", "At a charge of 0 the defect can capture an electron from the conduction-band bottom, which frees 2.15 eV. The atoms then move, by 2.6 amu^½ Å in mass-weighted distance, and give 1.01 eV to phonons, so the emission peaks at 1.14 eV. Of that relaxation, 0.37 eV is the correction for the cell's size, mostly for the ions' polarisation beyond it. The motion and its forces are only those within the cell. By the forces that set off that motion, the phonons' mean energy is 60 meV, and so the Huang–Rhys factor is 17. That makes the band 0.58 eV wide at half its height in the cold, and 0.64 eV at 300 K. The two states' parabolas cross 0.33 eV up, which is the classical barrier to capture without light. Any error in HSE06's gap passes into these energies. Stiff modes rule the phonons' mean energy, so the Huang–Rhys factor is a lower bound. In our tests in GaN, this method's emission peaks were 0.15 to 0.9 eV too low.", "By this method a hole also traps itself in the perfect crystal, by 0.65 eV, so no more than the rest of its depth binds it to the defect.", "O₂ is taken as no richer than at 1000 K and 1 bar, and all else is at 0 K. With the Fermi level less than 0.48 eV below the conduction-band bottom its energy is below zero, so it would form until it had pushed the Fermi level back.", "Only the nearest neighbours are listed, so longer bonds may be left out. HSE06 often makes so wide a gap too narrow, by a few tenths of an eV or, in the widest, by over 2 eV, so levels may lie further from one edge or both than is given, and one just inside the true gap may be missed. The edges' error also passes into the formation energies of charged states, and of those with a shallow or localised carrier."]}, "run_times": {"this_property": ["Our DFT code, r²SCAN single point, 6 runs: from 5 s (22 atoms, 4×4×4 k-mesh) to 92 s (88 atoms, 1 k-point) on 4 vCPUs, summing to 4.2 min.", "Our DFT code, HSE06 single point with band energies (22 atoms, 4×4×4 k-mesh, bands at 1 k-point): 37 s on 16 vCPUs (AMD EPYC).", "Our DFT code, r²SCAN single point with band energies, 2 runs (22 atoms, 5×5×5 k-mesh): 7 s (bands at 4 k-points) and 29 s (bands at 14 k-points) on 4 vCPUs.", "Our DFT code, r²SCAN DFPT Γ-point phonons, permittivity and Born charges with their ground state (22 atoms, 4×4×4 k-mesh, further k-points of its own for the field's response): 2.2 min on 4 vCPUs (Intel Xeon).", "pydefect, finite-size charge corrections, 17 runs: 2 to 4 s each on 4 vCPUs (AMD EPYC), summing to 42 s.", "Its runs, timed or not, include those on the perfect crystal, and any on an element, but not those behind its hull of competing phases."]}}